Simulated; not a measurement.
{"formula": "LiSnN", "space_group": "C2/m", "property": "relaxed structure and formation energy", "method": {"name": "r²SCAN+rVV10", "program": "dft", "known_error": "On layered crystals in our tests, it missed measured formation enthalpies by 0.08 eV per atom and volumes by 1.9% on average. Its competing phases and elements may have used any of our builds. Put on one zero, their energies agreed within 0.13 meV per atom in nine of ten, but about one magnetic run in fifty ended in another state."}, "notes": ["A learned potential took the relaxation's first steps, and DFT finished it. No distortion of lower symmetry was looked for, except any that an order of spins or orbitals brings, so the crystal may be unstable against one.", "The values with spin–orbit coupling rest on a further run, with no atom moved. All the others leave it out.", "The hull is built from a list of measured and predicted phases of these elements, in the same method. Most of those were relaxed by a learned potential and then loosely by DFT, which in a few left the potential's cell as it was.", "The formation energy is relative to bcc Li, grey Sn and N₂ molecules."], "caution": "Some of these results are doubtful; see the notes after them.", "structure": {"cell": {"a": 10.877, "b": 3.217, "c": 5.551, "beta": 115.27}, "sites": [["Li", "4i", 0.1659, 0, 0.3497], ["Sn", "4i", 0.3854, 0, 0.1875], ["N", "4i", 0.235, 0, 0.757]], "relaxed_in": "r²SCAN+rVV10", "before_relaxation": {"source": "a calculated one from the Alexandria database", "space_group": "C2/m", "cell": {"a": 11.015, "b": 3.262, "c": 5.633, "beta": 114.92}, "sites": [["Li", "4i", 0.1661, 0, 0.3501], ["Sn", "4i", 0.3847, 0, 0.1858], ["N", "4i", 0.2354, 0, 0.7569]]}}, "values": {"formation_energy_eV_per_atom": -0.313, "energy_above_hull_meV_per_atom": 49, "cohesive_energy_eV_per_atom": 3.61, "band_gap_eV": 0.0, "states_at_fermi_level_per_eV_per_atom": 0.03, "unenhanced_sommerfeld_coefficient_mJ_per_K2_per_mol_of_atoms": 0.08, "density_g_per_cm3": 5.28, "volume_Å3_per_atom": 14.64, "magnetic_order": "none", "formation_energy_with_spin_orbit_eV_per_atom": -0.309, "band_gap_with_spin_orbit_eV": 0.0, "states_at_fermi_level_with_spin_orbit_per_eV_per_atom": 0.03, "dimensions_of_bonding": 2, "is_polar": false, "nearest_neighbours_Å": {"Li–N": 2.06, "Sn–N": 2.18}, "neighbours": {"Li": "3 N (1 at 2.06 and 2 at 2.16 Å), 2 Li at 2.47 Å and 1 Sn at 2.89 Å", "Sn": "3 N (2 at 2.18 and 1 at 2.25 Å) and 1 Li at 2.89 Å [SnN₃, with angles of 87 and 95°]", "N": "3 Li (1 at 2.06 and 2 at 2.16 Å) and 3 Sn (2 at 2.18 and 1 at 2.25 Å) [NLi₃Sn₃ octahedron, angles 72 to 101°]"}, "shortest_distances_of_other_pairs_Å": {"Sn–Sn": 3.22}, "lowest_mixture_of_other_formulas": [{"formula": "Li2SnN2", "space_group": "P-3m1", "share_of_atoms": 0.833, "formation_energy_eV_per_atom": -0.434, "structure_is_from": "the Materials Project"}, {"formula": "Sn", "share_of_atoms": 0.167}], "energy_above_that_mixture_meV_per_atom": 49}, "notes_on_the_results": {"notes": ["The states at the Fermi level are averaged over about 0.1 eV. Its bands overlap so little that this average may be what gives it most of them, so they and the Sommerfeld coefficient are only rough.", "Through its 3 N, Li shares edges with 2 Li and 1 Sn, and corners with 2 Li (Li–N–Li 97°) and 7 Sn. Through its 3 N, Sn shares edges with 1 Li and 2 Sn, and corners with 7 Li and 2 Sn (Sn–N–Sn 95°).", "The strongest bonds, judged by their lengths, form layers, and the shortest contact between those is Li–Sn at 3.22 Å.", "Another structure of this formula, one from the Materials Project in space group P6_3mc, lies 11 meV per atom above the crystal.", "No moments survive from a start with parallel spins.", "It has no gap, as the valence and conduction bands overlap, by at least 0.18 eV.", "With spin–orbit coupling it has no gap, as the valence and conduction bands overlap by at least 0.18 eV. Without it there is none, as they overlap by at least 0.18 eV. The two overlaps come from different k-points, so a change in them needn't all be the coupling's.", "Its bands, in r²SCAN+rVV10, touch or overlap only slightly, and that functional can close a real gap."]}, "run_times": {"relaxation_and_ground_state": ["The learned potential PET-MAD, first guess at the structure, which DFT may not use (6 atoms): 9 s on 4 vCPUs (AMD EPYC).", "r²SCAN+rVV10 single point, 2 runs (6 atoms): 10 s (96 k-points, spin-polarised) and 10 s (384 k-points, light settings) on 4 vCPUs (Intel Xeon).", "r²SCAN+rVV10 single point (6 atoms, 384 k-points, spin-polarised, light settings): 6 s on 16 vCPUs (Intel Xeon).", "r²SCAN+rVV10 relaxation, 2 runs (6 atoms): 13 s (480 k-points, 8 steps) and 15 s (1,125 k-points, 5 steps) on 16 vCPUs (Intel Xeon).", "r²SCAN+rVV10 single point with band energies, 2 runs (6 atoms, 525 k-points): 10 s (bands at 642 k-points) and 22 s (bands at 2,684 k-points) on 16 vCPUs (Intel Xeon).", "r²SCAN+rVV10 single point with band energies (6 atoms, 525 k-points, bands at 20 k-points): 13 s on 4 vCPUs (Intel Xeon).", "r²SCAN+rVV10 single point with density of states (6 atoms, 225 k-points, 1,800-point k-mesh for the density of states): 6 s on 16 vCPUs (Intel Xeon).", "r²SCAN+rVV10+SOC single point with density of states (6 atoms, 225 k-points, 1,800-point k-mesh for the density of states): 17 s on 16 vCPUs (Intel Xeon).", "r²SCAN+rVV10+SOC single point with band energies (6 atoms, 225 k-points, bands at 12 k-points): 10 s on 16 vCPUs (Intel Xeon).", "Together these used 29 vCPU-minutes."]}}